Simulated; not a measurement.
{"formula": "TbIrGe2", "space_group": "Immm", "property": "electric field gradients and quadrupole couplings", "method": {"name": "r²SCAN", "program": "our DFT code", "known_error": "These runs use's own PAW data, which differ from the ground state's."}, "notes": ["The gradients are for atoms at rest. Vzz is the tensor's principal value of largest size. A coupling is the size of eQVzz/h, for the isotope's tabulated quadrupole moment Q (Stone, IAEA, INDC(NDS)-0833, 2021). A site's number counts its element's sites in the structure's order.", "Spin–orbit coupling is left out, which can move the gradients at and beside Ir. In our tests it moved some heavy elements' by next to nothing, and Bi's in Bi₂Se₃ by over half.", "In our tests on five metals of lanthanides with 4f in the core, each relaxed in both codes, our DFT code's and VASP's gradients at atoms other than the lanthanide and Pt differed by up to a quarter, and small ones and their asymmetries by more.", "Any hyperfine field from the 4f moments of Tb is left out.", "The remaining notes are on the crystal's structure and ground state.", "Tb is calculated as trivalent, with its 4f electrons held in the core, so their moment and levels are left out. Its PAW file is pslibrary's, regenerated with an added f projector that was set by agreement with VASP.", "The ground state's values with spin–orbit coupling are our DFT code's without it, plus the changes that VASP finds in r²SCAN, since our DFT code can't add it with our PAW files that hold 4f electrons in the core."], "caution": "Some of these results are doubtful; see the notes after them.", "values": {"sites": {"Tb1": {"Vzz_1e21_V_per_m2": null}, "Tb2": {"Vzz_1e21_V_per_m2": null}, "Ir": {"Vzz_1e21_V_per_m2": -15.5, "asymmetry": 0.76, "Vzz_axis": "towards a neighbouring Ge", "isotope": "191Ir", "quadrupole_coupling_size_MHz": 306, "highest_NQR_line_MHz": 167}, "Ge1": {"Vzz_1e21_V_per_m2": -15.4, "asymmetry": 0.35, "isotope": "73Ge", "quadrupole_coupling_size_MHz": 72.9, "highest_NQR_line_MHz": 12.0}, "Ge2": {"Vzz_1e21_V_per_m2": -6.63, "asymmetry": 0.21, "isotope": "73Ge", "quadrupole_coupling_size_MHz": 31.4, "highest_NQR_line_MHz": 5.22}, "Ge3": {"Vzz_1e21_V_per_m2": 11.6, "asymmetry": 0.31, "isotope": "73Ge", "quadrupole_coupling_size_MHz": 55.1, "highest_NQR_line_MHz": 9.12}}}, "structure": {"cell": {"a": 4.27, "b": 8.844, "c": 16.072}, "sites": [["Tb", "4g", 0, 0.2397, 0], ["Tb", "4i", 0, 0, 0.206], ["Ir", "8l", 0, 0.2484, 0.3547], ["Ge", "4i", 0, 0, 0.4225], ["Ge", "4j", 0.5, 0, 0.0767], ["Ge", "8l", 0, 0.3458, 0.201]], "relaxed_in": "r²SCAN", "starting_structure": "a measured one from the Crystallography Open Database"}, "ground_state": {"method": "r²SCAN", "program": "our DFT code", "energy_above_hull_meV_per_atom": 0, "magnetic_order_without_4f_moments": "none"}, "notes_on_the_results": {"notes": ["In 10²¹ V/m², Vzz comes out as +14.2 (asymmetry 0.59) at Tb1 and −6.45 (asymmetry 0.60) at Tb2. That isn't given as a value, since the 4f electrons are frozen as a round shell, which leaves out their own gradient.", "By Löwdin's projections in our DFT code, Ir's d orbitals hold 8.08 electrons, and dxy + dx²−y² − (dxz + dyz)/2 − dz² is −0.01, with z along the axis of Vzz. These counts move charge from anions to cations, so they compare only between sites with like neighbours, and to about 0.03 electron. A positive imbalance makes Vzz more positive, but uneven p orbitals, which aren't counted, often outweigh it.", "The gradient at Ir is less sure than the known error says.", "At Ge1, Ge2 and Ge3, a coarser mesh of k-points may change the gradient by up to a quarter, or by 0.04 × 10²¹ V/m² where it is small."]}, "run_times": {"this_property": ["Our DFT code, r²SCAN single point with electric field gradients (16 atoms, 640 k-points): 3.2 min on 4 vCPUs (Intel Xeon).", "Our DFT code, r²SCAN single point with electric field gradients on a coarser k-mesh as a check (16 atoms, 288 k-points): 2.7 min on 4 vCPUs (Intel Xeon).", "Our DFT code, r²SCAN single point (16 atoms, 288 k-points): 22 s on 16 vCPUs (AMD EPYC).", "Together these used 30 vCPU-minutes."]}}